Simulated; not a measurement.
{"title": "SiH₄(g) → SiH₃* + H*, at the two atoms of one dimer (bare Si and bare Si) on Si(001)-2×1, with one Sb atom in the nearest like top site that isn't bonded to the site", "sort": "dissociative adsorption", "process": "epitaxy on Si from the vapour, or its doping, pretreatment or contamination", "equation": "SiH₄(g) → SiH₃* + H*", "surface": "Si(001)-2×1, with one Sb atom in the nearest like top site that isn't bonded to the site: rows of dimers, eight to a cell. It is clean. The site is the two atoms of one dimer (Si and Si), which are bare. In the equation, * marks a group on the surface.", "molecules": ["silane"], "series": [{"series": "dissociative adsorption, as a guest atom changes (reaction: SiH₄(g) → SiH₃* + H*; crystal: Si; face: (001)-2×1; cover of the other sites: none; at the two atoms of one dimer (bare Si and bare Si))", "what_changes": "a guest atom", "here": "with one Sb atom in the nearest like top site that isn't bonded to the site"}, {"series": "dissociative adsorption, as the reaction changes (crystal: Si; face: (001)-2×1; cover of the other sites: none; a guest atom: with one Sb atom in the nearest like top site that isn't bonded to the site; at the two atoms of one dimer (bare Si and bare Si))", "what_changes": "the reaction", "here": "SiH₄(g) → SiH₃* + H*"}], "method": {"slab": "The slab has 7 atomic layers, and was built at the bulk's r²SCAN+rVV10 lattice constants. Its lowest two layers are held, as is the underside's ending of H. The top's reconstruction and cover were chosen, and weren't tested against others. For this record DFT relaxed all but the 64 held atoms of the slab's 144 (Si₁₁₁SbH₃₂), in a periodic cell of 15.37 by 15.37 Å at 90° (2.36 nm²) that is 25 Å high.", "dft": "Plane-wave PAW DFT in our DFT code, with a cutoff of 510 eV (around which the plane waves fade out), the single k-point (0.25, 0.25), Gaussian smearing of 0.02 eV and a dipole correction. Each gas is one molecule in a box, at the same cutoff. Structures were converged on r²SCAN+rVV10's own forces, to 0.03 eV/Å unless a doubt says otherwise, by our optimiser, in which a learned potential only chooses the next point. Each energy is then a single point with a search for lower electronic states, magnetic ones included. The values in HSE06-D3(BJ), rev-vdW-DF2 and RPBE are such single points on r²SCAN+rVV10's structures, and not those methods' own minima or saddles. RPBE has no dispersion term, so can put a state that dispersion binds, as it does a large adsorbed molecule, far too high.", "search": "Paths were searched with the potential PET-MAD (PET-MAD-S 1.6, learned from r²SCAN without spin), with D3(BJ) added. From 2 choices of reacting atoms it relaxed 205 poses with the bonds half made, tried to climb from 21 of them to saddles, and drove the bonds from 20 other starts, and found 15 paths, repeats included. Some of those tries were on this slab with its other bare atoms of group IV capped by H, since the potential can let them catch the fragments. A saddle from there was only a first guess on the bare slab. 2 of the lowest paths were then tried in DFT. The record gives one that runs downhill from the gas if there is one, and otherwise the lowest, preferring those without side reactions. Each saddle has a negative curvature in DFT, and was followed down on both sides. A lower path, or another reaction altogether, may exist. Any barrier between the gas and the path's start wasn't searched for in DFT.", "zero_point_terms": "They are harmonic, from the vibrations of 11 atoms at and around the reacting bonds, with all the others held. Each is for r²SCAN+rVV10's own states, and needn't suit a method whose value is between others.", "warnings": "The optimiser's points go through the program's interface for dynamics, which can warn of a trajectory's energy whenever the search jumps to an unrelated structure. A real change of electronic state at a given structure shows against its single point, and is then listed as a doubt."}, "known_errors": ["This sort of step missed our check against measurements. Against 3 measured activation energies of hydrides' and HCl's sticking on Si(001) and Ge(001), with zero-point terms added and the lowest of our mechanisms for each, r²SCAN+rVV10 was off by 0.33 eV on average (98% of their mean size), and too low in each. On the same structures the error was 0.26 eV (77%) in HSE06-D3(BJ), 0.21 eV (62%) in rev-vdW-DF2, 0.19 eV (57%) in RPBE. An apparent activation energy of sticking is only a rough measure of the saddle's energy from the gas.", "In 94 random steps of this kind, a second search with two to four times the tries found a path more than 0.1 eV lower, or one with no barrier, in 6, where barriers averaged 1.0 eV. Six slower ones hadn't ended, and neither search can find a mechanism that wasn't among its routes.", "On our structures, mostly of non-metals, VASP's single points repeated 133 of r²SCAN+rVV10's barriers to 0.008 eV on average (1% of their mean size), and 159 reaction energies to 0.012 eV (1%). A finer k-mesh moved such values by under 0.01 eV on average (under 1%), and by 0.17 eV at most.", "Energies are electronic ones, extrapolated to no smearing, with no zero-point, thermal or entropy terms and no spin–orbit coupling. They hold for this slab and coverage, and the slab's size wasn't varied for this case."], "reacting_bonds": {"site_and_mechanism": "SiH₃ goes to a surface Si atom and H to the other", "bonds_to_form": ["Si145–Si12", "H146–Si11"], "bonds_to_break": ["Si145–H146"]}, "outcome": "One saddle was found on the path.", "values": [{"quantity": "barrier", "definition": "The energy of the saddle less that of the path's start.", "eV": {"r²SCAN+rVV10": 0.23, "HSE06-D3(BJ)": 0.25, "rev-vdW-DF2": 0.3, "RPBE": 0.28}, "agreement": "The slab's 3 methods with dispersion span 0.07 eV, or 30% of r²SCAN+rVV10's value.", "zero_point_term_to_add_eV": {"r²SCAN+rVV10": -0.02}}, {"quantity": "saddle's energy from the gas", "definition": "The energy of the saddle less that of the reactants apart. It's negative where the saddle lies below the gas's level.", "eV": {"r²SCAN+rVV10": -0.14, "HSE06-D3(BJ)": -0.23, "rev-vdW-DF2": -0.02, "RPBE": 0.34}, "agreement": "The slab's 3 methods with dispersion agree on the sign, and span 0.21 eV, or 150% of r²SCAN+rVV10's value. RPBE, without dispersion, has the opposite sign to r²SCAN+rVV10.", "zero_point_term_to_add_eV": {"r²SCAN+rVV10": 0.02}}, {"quantity": "reverse barrier", "definition": "The energy of the saddle less that of the path's end.", "eV": {"r²SCAN+rVV10": 2.18, "HSE06-D3(BJ)": 2.16, "rev-vdW-DF2": 2.07, "RPBE": 2.08}, "agreement": "The slab's 3 methods with dispersion span 0.11 eV, or 5% of r²SCAN+rVV10's value.", "zero_point_term_to_add_eV": {"r²SCAN+rVV10": -0.04}}, {"quantity": "largest rise", "definition": "Each method's own largest rise from one state to a later one, between the reactants and the products, among the states that it calculated. In r²SCAN+rVV10 it's from the path's start to the saddle.", "eV": {"r²SCAN+rVV10": 0.23, "HSE06-D3(BJ)": 0.25, "rev-vdW-DF2": 0.3, "RPBE": 0.34}, "agreement": "The slab's 3 methods with dispersion span 0.07 eV, or 30% of r²SCAN+rVV10's value.", "zero_point_term_to_add_eV": {"r²SCAN+rVV10": -0.02}}, {"quantity": "adsorption energy", "definition": "The energy of the path's start less that of the reactants apart. It's negative where the gas binds, before it reacts. Only places near the reacting sites were searched.", "eV": {"r²SCAN+rVV10": -0.37, "HSE06-D3(BJ)": -0.48, "rev-vdW-DF2": -0.32, "RPBE": 0.05}, "agreement": "The slab's 3 methods with dispersion agree on the sign, and span 0.16 eV, or 43% of r²SCAN+rVV10's value. RPBE, without dispersion, has the opposite sign to r²SCAN+rVV10.", "zero_point_term_to_add_eV": {"r²SCAN+rVV10": 0.04}}, {"quantity": "reaction energy", "definition": "The energy of the path's end less that of the reactants apart. It's negative where the step releases energy. The product is the minimum in which this path ends, and may not be the lowest.", "eV": {"r²SCAN+rVV10": -2.32, "HSE06-D3(BJ)": -2.4, "rev-vdW-DF2": -2.09, "RPBE": -1.74}, "agreement": "The slab's 3 methods with dispersion agree on the sign, and span 0.31 eV, or 13% of r²SCAN+rVV10's value. RPBE, without dispersion, has the same sign as r²SCAN+rVV10.", "zero_point_term_to_add_eV": {"r²SCAN+rVV10": 0.06}}], "rate_constants": {"about": "log₁₀ of rates in s⁻¹ over one saddle at one site, by harmonic transition-state theory. Each takes its method's energies, and r²SCAN+rVV10's quantum vibrations of the atoms that the zero-point terms cover, with those under 50 cm⁻¹ raised to that. The spread is that of the methods with dispersion. It isn't the whole error, since tunnelling, other paths, anharmonic motion and the other atoms' entropy are left out. None is given where a barrier is too low for the theory, or from a molecule that the method binds by under 3kT. They haven't been checked against measurements, and aren't rates of growth or etching.", "tables": [{"of": "From the gas over the saddle. It's for a free site and an ideal gas at 1 Torr, and holds while adsorbed molecules mostly desorb again. None is given where they would mostly fill the site.", "rates": [{"celsius": 400, "log10_per_second": {"r²SCAN+rVV10": 3.4, "HSE06-D3(BJ)": 4.1, "rev-vdW-DF2": 2.5, "RPBE": -0.2}, "spread_in_decades": 1.6}, {"celsius": 600, "log10_per_second": {"r²SCAN+rVV10": 3.3, "HSE06-D3(BJ)": 3.9, "rev-vdW-DF2": 2.6, "RPBE": 0.6}, "spread_in_decades": 1.3}, {"celsius": 800, "log10_per_second": {"r²SCAN+rVV10": 3.3, "HSE06-D3(BJ)": 3.7, "rev-vdW-DF2": 2.8, "RPBE": 1.1}, "spread_in_decades": 0.9}, {"celsius": 1000, "log10_per_second": {"r²SCAN+rVV10": 3.3, "HSE06-D3(BJ)": 3.7, "rev-vdW-DF2": 2.9, "RPBE": 1.5}, "spread_in_decades": 0.8}]}, {"of": "From the path's start over the saddle. The molecule can desorb instead, so this doesn't rank gases by how readily they react.", "rates": [{"celsius": 400, "log10_per_second": {"r²SCAN+rVV10": 10.4, "HSE06-D3(BJ)": 10.2, "rev-vdW-DF2": 9.8, "RPBE": null}, "spread_in_decades": 0.6}, {"celsius": 600, "log10_per_second": {"r²SCAN+rVV10": 10.7, "HSE06-D3(BJ)": 10.6, "rev-vdW-DF2": 10.3, "RPBE": null}, "spread_in_decades": 0.4}, {"celsius": 800, "log10_per_second": {"r²SCAN+rVV10": 11.0, "HSE06-D3(BJ)": 10.9, "rev-vdW-DF2": 10.6, "RPBE": null}, "spread_in_decades": 0.4}, {"celsius": 1000, "log10_per_second": {"r²SCAN+rVV10": 11.1, "HSE06-D3(BJ)": 11.1, "rev-vdW-DF2": null, "RPBE": null}}]}, {"of": "Backwards from the path's end over the saddle.", "rates": [{"celsius": 400, "log10_per_second": {"r²SCAN+rVV10": -3.6, "HSE06-D3(BJ)": -3.4, "rev-vdW-DF2": -2.7, "RPBE": -2.8}, "spread_in_decades": 0.9}, {"celsius": 600, "log10_per_second": {"r²SCAN+rVV10": 0.2, "HSE06-D3(BJ)": 0.2, "rev-vdW-DF2": 0.8, "RPBE": 0.7}, "spread_in_decades": 0.6}, {"celsius": 800, "log10_per_second": {"r²SCAN+rVV10": 2.5, "HSE06-D3(BJ)": 2.6, "rev-vdW-DF2": 3.0, "RPBE": 3.0}, "spread_in_decades": 0.5}, {"celsius": 1000, "log10_per_second": {"r²SCAN+rVV10": 4.1, "HSE06-D3(BJ)": 4.1, "rev-vdW-DF2": 4.5, "RPBE": 4.5}, "spread_in_decades": 0.4}]}]}, "notes": ["HSE06-D3(BJ)'s values are less sure, since the program warned of the surface before the step, the path's start, the saddle and the path's end (dispersion reference change)."], "states": {"about": "All of these are r²SCAN+rVV10's, unless a key names another method. An atom's number is its place in the cell, and a bonded neighbour is any atom within about 1.3 times the sum of the covalent radii, which at a saddle can be a mere contact. Energies count from the surface before the step, with any arriving gas far away. An imaginary wavenumber is from DFT's curvature along a direction that the optimiser's model gave, so its size is a lower limit. Stiff vibrations are the harmonic ones above 1300 cm⁻¹, of the atoms around the reacting bonds alone. Bader's charges are left out where their basins were doubtful, and on a slab with covalent bonds between like atoms, where their signs can mislead. Löwdin's are on another scale, and are too positive by the electrons that their orbitals miss, as their mean shows. Atoms' moments are Hirshfeld's. A slab's gap and edges are those of the whole thin slab at its k-points, surface states and underside included, so they aren't the material's own. Those points omit Γ, so they can overstate even the slab's gap, and serve only to compare states. Where a molecule has no bound empty level, its LUMO is a state of its box. The dipole is the whole cell's, and is positive where its positive end is on top.", "in_order": [{"state": "the surface before the step", "is": "a minimum", "bonded_neighbours_Å": {"Si11": "Si27 2.31, Si12 2.32, Si23 2.33", "Si12": "Si11 2.32, Si28 2.37, Si24 2.39"}, "loewdin_charges_e": {"Si11": 0.23, "Si12": -0.13, "mean of all atoms": 0.04}, "moments_muB": {"cell": 1.0, "Si8": 0.58}, "gap_eV": {"r²SCAN+rVV10": 0.5, "HSE06-D3(BJ)": 0.83}, "band_edges_from_the_vacuum_eV": {"r²SCAN+rVV10": {"highest_filled": -5.19, "lowest_empty": -4.69}, "HSE06-D3(BJ)": {"highest_filled": -5.32, "lowest_empty": -4.49}}, "dipole_e_Å": -0.27}, {"state": "the arriving gas", "is": "a molecule of SiH₄", "lengths_Å": {"Si145–H146": 1.48}, "stiff_vibrations_per_cm": [2237, 2242, 2243, 2244], "bonded_neighbours_Å": {"Si145": "H148 1.48, H147 1.48, H146 1.48, H149 1.48", "H146": "Si145 1.48"}, "loewdin_charges_e": {"Si145": 0.56, "H146": -0.08, "mean of all atoms": 0.05}, "homo_lumo_gap_eV": {"r²SCAN+rVV10": 8.81, "HSE06-D3(BJ)": 9.0}}, {"state": "the path's start", "is": "a minimum", "energy_eV": -0.37, "lengths_Å": {"Si145–Si12": 3.63, "H146–Si11": 1.83, "Si145–H146": 1.55}, "stiff_vibrations_per_cm": [1854, 2231, 2272, 2291], "bonded_neighbours_Å": {"Si11": "H146 1.83, Si27 2.34, Si23 2.34, Si12 2.38", "Si12": "Si28 2.38, Si11 2.38, Si24 2.39", "Si145": "H149 1.47, H148 1.47, H147 1.48, H146 1.55", "H146": "Si145 1.55, Si11 1.83"}, "loewdin_charges_e": {"Si11": 0.24, "Si12": -0.2, "Si145": 0.66, "H146": -0.09, "mean of all atoms": 0.04}, "moments_muB": {"cell": 1.0, "Si8": 0.59}, "gap_eV": {"r²SCAN+rVV10": 0.48, "HSE06-D3(BJ)": 0.83}, "dipole_e_Å": 0.09}, {"state": "the saddle", "is": "a saddle", "energy_eV": -0.14, "lengths_Å": {"Si145–Si12": 2.82, "H146–Si11": 1.61, "Si145–H146": 1.71}, "angles_deg": {"H146–Si145–Si12": 82, "Si145–H146–Si11": 115}, "imaginary_wavenumber_per_cm": 177, "stiff_vibrations_per_cm": [1705, 2128, 2211, 2251], "bonded_neighbours_Å": {"Si11": "H146 1.61, Si27 2.35, Si23 2.35, Si12 2.39, Si145 2.80", "Si12": "Si28 2.37, Si24 2.38, Si11 2.39, Si145 2.82", "Si145": "H149 1.48, H148 1.48, H147 1.50, H146 1.71, Si11 2.80, Si12 2.82", "H146": "Si11 1.61, Si145 1.71"}, "loewdin_charges_e": {"Si11": 0.22, "Si12": -0.18, "Si145": 0.64, "H146": -0.05, "mean of all atoms": 0.04}, "moments_muB": {"cell": 1.0, "Si8": 0.59}, "gap_eV": {"r²SCAN+rVV10": 0.49, "HSE06-D3(BJ)": 0.84}, "dipole_e_Å": -0.07}, {"state": "the path's end", "is": "a minimum", "energy_eV": -2.32, "lengths_Å": {"Si145–Si12": 2.34, "H146–Si11": 1.49, "Si145–H146": 3.92}, "stiff_vibrations_per_cm": [2154, 2195, 2209, 2216], "bonded_neighbours_Å": {"Si11": "H146 1.49, Si23 2.35, Si27 2.35, Si12 2.41", "Si12": "Si145 2.34, Si28 2.36, Si24 2.36, Si11 2.41", "Si145": "H148 1.49, H147 1.49, H149 1.49, Si12 2.34", "H146": "Si11 1.49"}, "loewdin_charges_e": {"Si11": 0.15, "Si12": 0.01, "Si145": 0.42, "H146": -0.04, "mean of all atoms": 0.04}, "moments_muB": {"cell": 1.0, "Si8": 0.59}, "gap_eV": {"r²SCAN+rVV10": 0.56, "HSE06-D3(BJ)": 0.92}, "dipole_e_Å": -0.2}]}, "structures": {"about": "Positions in Å of the reacting groups and the atoms that hold them, with the vacuum along +z. The slab is periodic in its plane, so two bonded atoms may be printed a cell apart. The minima and saddles are r²SCAN+rVV10's.", "the path's start": "Si11 8.66 7.73 14.65; Si12 10.95 7.68 15.28; Si23 7.81 5.75 13.73; Si24 11.42 5.86 13.80; Si27 7.81 9.72 13.78; Si28 11.42 9.50 13.80; Si145 8.24 7.74 17.68; H146 7.72 7.72 16.22; H147 6.97 7.76 18.45; H148 9.00 6.50 17.89; H149 9.02 8.97 17.85", "the saddle": "Si11 8.57 7.72 14.72; Si12 10.91 7.68 15.17; Si23 7.80 5.73 13.73; Si24 11.42 5.82 13.79; Si27 7.81 9.73 13.77; Si28 11.43 9.54 13.79; Si145 9.23 7.68 17.43; H146 8.02 7.71 16.23; H147 7.99 7.70 18.27; H148 9.85 6.36 17.68; H149 9.95 8.92 17.79", "the path's end": "Si11 8.38 7.71 14.97; Si12 10.79 7.69 15.00; Si23 7.80 5.78 13.76; Si24 11.43 5.78 13.76; Si27 7.81 9.67 13.80; Si28 11.42 9.58 13.74; Si145 11.70 7.75 17.15; H146 7.86 7.68 16.37; H147 11.29 9.01 17.83; H148 11.24 6.59 17.94; H149 13.19 7.72 17.06"}, "run_times": ["relaxations with the learned potential PET-MAD and D3(BJ) (144 atoms): 40 s on 8 vCPUs (AMD EPYC).", "r²SCAN+rVV10 relaxation in our DFT code, with the learned potential PET-MAD choosing the steps, 6 runs (144 to 149 atoms): 226 to 859 s each on 16 vCPUs (AMD EPYC).", "r²SCAN+rVV10 single point in our DFT code, with a search for lower electronic states, 9 runs (144 to 149 atoms): 111 to 292 s each on 16 vCPUs (AMD EPYC).", "search for the step's paths with the learned potential PET-MAD and D3(BJ), 2 runs (149 to 162 atoms): 1,816 to 4,029 s each on 16 vCPUs (AMD EPYC, Intel Xeon).", "r²SCAN+rVV10 relaxation of a molecule in our DFT code, with the learned potential PET-MAD choosing the steps (5 atoms): 19 s on 8 vCPUs (AMD EPYC).", "r²SCAN+rVV10 single point of a molecule in our DFT code, with a search for lower electronic states (5 atoms): 20 s on 8 vCPUs (AMD EPYC).", "r²SCAN+rVV10 search for saddles and their ends in our DFT code, with the learned potential PET-MAD choosing the steps (149 atoms): 2,661 s on 16 vCPUs (AMD EPYC).", "rev-vdW-DF2 single point of a molecule in our DFT code, with a search for lower electronic states (5 atoms): 10 s on 8 vCPUs (AMD EPYC).", "RPBE single point of a molecule in our DFT code, with a search for lower electronic states (5 atoms): 6 s on 8 vCPUs (AMD EPYC).", "HSE06-D3(BJ) single point of a molecule in our DFT code, with a search for lower electronic states (5 atoms): 15 s on 8 vCPUs (AMD EPYC).", "rev-vdW-DF2 single point in our DFT code, with a search for lower electronic states (144 atoms): 128 s on 16 vCPUs (AMD EPYC).", "RPBE single point in our DFT code, with a search for lower electronic states (144 atoms): 79 s on 16 vCPUs (AMD EPYC).", "HSE06-D3(BJ) single point in our DFT code, with a search for lower electronic states (144 atoms): 24 s on one H200.", "rev-vdW-DF2 single points on 3 structures in our DFT code, with a search for lower electronic states (149 atoms): 434 s on 16 vCPUs (AMD EPYC).", "RPBE single points on 3 structures in our DFT code, with a search for lower electronic states (149 atoms): 401 s on 16 vCPUs (AMD EPYC).", "HSE06-D3(BJ) single points on 3 structures in our DFT code, with a search for lower electronic states (149 atoms): 56 s on one H200.", "r²SCAN+rVV10 force constants by finite differences in our DFT code, 4 runs (144 to 149 atoms): 926 to 2,171 s each on 16 vCPUs (AMD EPYC).", "r²SCAN+rVV10 force constants by finite differences in our DFT code (5 atoms): 48 s on 8 vCPUs (AMD EPYC)."]}